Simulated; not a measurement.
{"formula": "BiI3", "space_group": "P-31m", "property": "orbital make-up of the electronic states", "method": {"name": "r²SCAN+rVV10, with Löwdin's projections of the states", "program": "our DFT code", "known_error": "In our tests on 61 crystals, our DFT code and VASP agreed within 0.05 eV on a centre and 1 point on a share nine times in ten, but another choice of orbitals often changes a share by 10 to 60% of itself, and typically moves a centre by 0.1 eV, or by 0.3 for an early metal's d and 0.7 for a metal's p."}, "notes": ["Our DFT code projects the states on free atoms' orbitals, made orthogonal by Löwdin's method, and our own script averages over energy, so counts and shares are approximate.", "A shell's centre is the mean energy of the middle 80% of its filled states, over all its element's atoms, and its marks are the means around their 10% and 90% points. Its count includes its share of the bonds, so a formally empty shell has one too.", "Energies are from the valence-band top, and states are counted down to −17 eV. A shell may have gaps between its marks, so its centre is a mean and needn't be a level. Weight in a distant band can pull a mark far out, and the centre too.", "The shares of the highest filled and the lowest empty state are means over any states that are degenerate with them. Those within 0.3 eV can differ, since a flatter band nearby can outweigh that state.", "The rest of the states lies in shells that aren't named, such as most elements' outer s, or in no orbital, as between the atoms.", "These states are calculated without spin–orbit coupling, which would split Bi 6p and I 5p, and could mix or swap the make-up of the band edges.", "The remaining notes are on the crystal's structure and ground state.", "Without spin–orbit coupling, the gap in r²SCAN+rVV10 of a compound of Pb, Bi or Po can be far wider than the real one, as it is in PbTe and Bi₂Te₃.", "With spin–orbit coupling a gap in r²SCAN+rVV10 is usually too narrow, so it needn't be nearer the real one than the gap without."], "structure": {"cell": {"a": 7.532, "c": 7.001}, "sites": [["Bi", "2c", "1/3", "2/3", 0], ["I", "6k", 0.3336, 0, 0.2572]], "relaxed_in": "r²SCAN+rVV10", "starting_structure": "a calculated one from the Materials Project"}, "values": {"filled_shells": {"Bi 6s": {"electrons_per_atom": 2.0, "centre_eV": -10.0, "lower_mark_eV": -12.7, "upper_mark_eV": -4.0}, "Bi 6p": {"electrons_per_atom": 2.3, "centre_eV": null, "lower_mark_eV": null, "upper_mark_eV": -1.9}, "I 5p": {"electrons_per_atom": 5.2, "centre_eV": -1.28, "lower_mark_eV": -3.1, "upper_mark_eV": -0.2}}, "shares_within_0.3_eV_of_the_valence_band_top_percent": {"I 5p": 95, "Bi 6s": 4, "the rest": 1}, "shares_within_0.3_eV_of_the_conduction_band_bottom_percent": {"Bi 6p": 65, "I 5p": 28, "the rest": 8}, "shares_of_the_highest_filled_state_percent": {"I 5p": 87, "Bi 6s": 12, "the rest": 1}, "shares_of_the_lowest_empty_state_percent": {"Bi 6p": 66, "I 5p": 22, "the rest": 12}}, "ground_state": {"method": "r²SCAN+rVV10", "program": "our DFT code", "energy_above_hull_meV_per_atom": 0, "magnetic_order": "none"}, "notes_on_the_results": {"notes": ["Part of Bi 6p lies far down, among the s bands, which pull its lower mark down to −9.8 eV, and can pull its centre too, which comes out at −3.39 eV, so neither is given as a value."]}, "run_times": {"this_property": ["Our DFT code, r²SCAN+rVV10 single point with density of states (8 atoms, 4×4×4 k-mesh, 648-point k-mesh for the density of states): 18 s on 16 vCPUs (AMD EPYC)."]}}